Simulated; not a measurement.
{"material": "amorphous Ni₅₃Ir₂₉N₁₃Si₅", "family": "amorphous metals", "design": {"base": "Ni", "second": "N", "second_percent": 13, "third": "Si", "third_percent": 5, "fourth": "Ir", "fourth_percent": 29}, "nominal_atomic_percent": {"Ir": 29.0, "N": 13.0, "Ni": 53.0, "Si": 5.0}, "method": "One cell of this glass, which learned potentials quenched from the melt and DFT then relaxed. One cell's values scatter about the glass's. Where there is nitrogen, springs keep its atoms from pairing while a cell is hot, so a real melt might lose that nitrogen as gas. So fast a quench leaves more disorder than a real glass has, and the composition may really crystallise or unmix. VASP then calculated the cells in r²SCAN at one k-point, without spin. A cell counts as relaxed if no force is over 0.15 eV/Å. For the moduli, our DFT code relaxed the atoms of this cell further, to a tolerance of 0.01 eV/Å, in r²SCAN at one k-point, at VASP's volume and with spin treated as in VASP. No atom moved by more than 0.06 Å. Our DFT code then relaxed the atoms again under each of six strains, at ±1%. A cell gives no moduli if an atom then moves by over 0.15 Å. One k-point is coarse for a metal, so a finer mesh could move the moduli either way. The moduli are Voigt's averages, an upper bound. Neighbours are counted within the mean of their solid-angle shells (but within 0.4 Å of the sum of their covalent radii for a pair with N), and their means are over the atoms. The mean bond length averages each kind of bond's median. The formation energy is from the elements' crystals and molecules, whose runs had their own cutoff and k-meshes, with no correction.", "check_against_measurements": {"summary": "Against measurements on amorphous metals, this method's mean error, and its root-mean-square error in a change, were: density 3% high and 9% (31 cases); Young's modulus 9% low and 17% (58 cases, and 2 with no value). Over amorphous materials of all sorts, they were 1% high and 2% for 50 bond lengths, and 1% high and 13% for 53 coordination numbers. No formation energy or thermal conductivity was compared. Magnetisations were compared almost only for alloys rich in Fe, Co and Ni. The spins start parallel, so a dilute alloy can keep a moment here and really be no ferromagnet, as Co₄₅Y₅₅ did, with 0.12 T. Moduli for which DFT relaxed the atoms under strain, as here, weren't compared with measurements. In those that were, a learned potential proposed how the atoms shift, which relaxes them less fully, and so gives stiffer values. So this record's method is probably further below measured moduli, on average, than that comparison shows.", "properties": {"density": {"bar": "missed, with an error in a change of 9%, against a bar of 5.5% and 80% for predicting no change", "least_change_taken_as_resolved": "10%"}, "Young's modulus": {"bar": "unchecked", "least_change_taken_as_resolved": "22%"}}}, "atoms_in_the_cell": {"Ir": 29, "N": 13, "Ni": 53, "Si": 5}, "density_g_per_cm3": 12.642, "youngs_modulus_gpa": 124.16, "mean_coordination": 10.52, "mean_bond_length_angstrom": 2.498, "formation_energy_ev_per_atom": 0.153, "bulk_modulus_gpa": 213.33, "shear_modulus_gpa": 44.248, "failures": [], "structure_from_the_learned_potential": {"cubic_cell_side_angstrom": 10.581, "positions_angstrom": {"Ir": [[4.321, 6.616, 8.188], [10.014, 9.756, 1.503], [9.179, 5.746, 9.697], [4.448, 3.839, 4.785], [9.677, 2.896, 10.319], [1.303, 5.878, 9.955], [0.399, 2.695, 2.3], [7.423, 6.153, 1.698], [1.648, 3.114, 0.046], [4.795, 2.149, 2.688], [9.92, 8.009, 6.115], [0.786, 7.339, 3.898], [0.382, 5.408, 5.637], [6.711, 10.091, 10.493], [8.535, 10.571, 3.606], [5.186, 8.658, 1.518], [1.97, 6.568, 1.85], [4.033, 2.256, 7.094], [4.688, 6.158, 2.161], [6.794, 5.643, 8.004], [6.332, 7.61, 9.727], [9.228, 5.656, 3.517], [2.919, 4.115, 8.589], [3.874, 10.405, 3.223], [8.673, 4.106, 5.639], [7.241, 2.268, 3.462], [3.542, 7.332, 10.505], [2.946, 4.063, 2.434], [4.412, 2.887, 0.183]], "N": [[2.064, 10.44, 2.502], [0.813, 8.757, 7.383], [0.157, 0.993, 7.252], [8.105, 2.65, 6.845], [3.32, 10.141, 8.362], [5.242, 5.359, 3.842], [6.382, 7.847, 5.386], [3.298, 9.172, 4.942], [0.866, 1.812, 4.053], [10.333, 9.756, 10.103], [6.396, 0.008, 6.269], [10.516, 8.914, 3.177], [8.015, 7.007, 0.087]], "Ni": [[4.859, 10.422, 7.33], [2.461, 8.403, 8.309], [4.612, 0.449, 0.801], [8.857, 8.538, 10.148], [0.943, 8.348, 10.488], [6.086, 4.029, 1.77], [5.465, 5.372, 10.321], [2.626, 9.27, 1.282], [3.391, 7.904, 3.577], [2.716, 5.751, 4.598], [6.31, 0.079, 2.587], [3.183, 0.323, 5.639], [8.967, 8.137, 3.781], [1.542, 9.072, 5.635], [5.583, 1.22, 9.187], [8.576, 3.792, 1.993], [5.224, 9.312, 5.103], [6.456, 7.687, 3.558], [1.104, 1.72, 5.876], [10.509, 5.018, 1.226], [7.782, 6.628, 5.515], [9.648, 2.115, 4.431], [6.862, 1.885, 0.78], [5.287, 6.263, 5.424], [1.658, 10.561, 7.671], [7.769, 1.18, 5.782], [7.265, 10.258, 8.016], [2.675, 2.166, 4.124], [5.39, 1.237, 5.064], [8.858, 0.524, 10.15], [5.755, 3.477, 8.768], [2.085, 6.083, 7.281], [2.214, 3.84, 6.173], [2.479, 1.327, 1.547], [9.124, 1.501, 7.934], [5.953, 8.076, 7.173], [3.495, 7.742, 6.123], [3.088, 1.119, 9.372], [4.511, 9.414, 9.511], [0.333, 4.512, 8.08], [7.697, 8.813, 1.837], [0.167, 7.312, 8.349], [0.765, 0.703, 10.345], [9.872, 0.009, 5.885], [7.646, 9.245, 5.732], [1.013, 2.25, 8.342], [8.429, 3.753, 8.241], [8.213, 7.835, 7.955], [7.446, 4.045, 10.386], [6.905, 4.747, 3.988], [6.396, 3.153, 6.379], [9.928, 9.716, 8.211], [0.603, 10.577, 3.7]], "Si": [[9.161, 5.86, 7.255], [3.331, 4.987, 0.287], [4.726, 4.604, 7.043], [8.937, 1.473, 1.733], [0.873, 4.796, 3.385]]}}, "structure_relaxed_by_dft": {"cubic_cell_side_angstrom": 10.576, "positions_angstrom": {"Ir": [[4.249, 6.573, 8.115], [10.006, 9.957, 1.417], [9.078, 5.704, 9.654], [4.353, 3.996, 4.692], [9.922, 3.23, 10.161], [1.312, 5.678, 9.92], [0.43, 2.796, 2.21], [7.403, 6.126, 1.607], [1.849, 2.919, 0.006], [4.845, 2.131, 2.777], [9.846, 8.056, 6.213], [0.658, 7.419, 3.873], [0.325, 5.513, 5.617], [6.823, 9.993, 0.049], [8.606, 10.481, 3.667], [5.186, 8.598, 1.499], [1.945, 6.578, 1.848], [3.971, 2.28, 6.758], [4.673, 6.108, 2.045], [6.735, 5.673, 7.974], [6.224, 7.593, 9.709], [9.172, 5.642, 3.487], [3.027, 4.026, 8.553], [3.835, 10.377, 3.235], [8.678, 4.057, 5.576], [7.296, 2.29, 3.554], [3.521, 7.32, 10.431], [2.956, 3.991, 2.392], [4.57, 2.901, 0.198]], "N": [[2.02, 10.359, 2.517], [0.823, 8.772, 7.465], [0.218, 0.949, 7.254], [8.025, 2.663, 6.823], [3.404, 10.185, 8.378], [5.236, 5.486, 3.791], [6.38, 7.872, 5.399], [3.186, 9.076, 4.913], [0.922, 1.881, 3.993], [10.539, 9.614, 10.125], [6.554, 0.067, 6.51], [10.192, 9.062, 3.176], [7.97, 7.056, 0.031]], "Ni": [[4.953, 10.535, 7.401], [2.507, 8.437, 8.327], [4.621, 0.434, 0.843], [8.973, 8.522, 10.184], [0.939, 8.159, 0.068], [6.158, 4.007, 1.81], [5.551, 5.297, 10.294], [2.636, 9.121, 1.381], [3.357, 7.858, 3.523], [2.591, 5.789, 4.546], [6.322, 10.527, 2.722], [3.234, 0.18, 5.66], [8.827, 8.014, 3.865], [1.456, 9.047, 5.65], [5.931, 1.287, 9.408], [8.577, 3.791, 1.887], [5.094, 9.119, 5.005], [6.455, 7.507, 3.552], [1.161, 1.633, 5.833], [10.383, 5.25, 1.244], [7.7, 6.574, 5.59], [9.713, 2.082, 4.395], [6.775, 1.761, 1.095], [5.199, 6.364, 5.405], [1.723, 10.557, 7.739], [7.844, 1.156, 5.796], [7.396, 10.285, 8.158], [2.749, 2.137, 4.183], [5.526, 0.986, 5.063], [8.529, 1.113, 10.166], [5.664, 3.401, 8.563], [1.983, 6.0, 7.36], [2.123, 3.882, 6.128], [2.531, 1.284, 1.648], [9.237, 1.642, 7.911], [5.895, 8.128, 7.187], [3.308, 7.666, 6.122], [3.361, 1.294, 9.15], [4.572, 9.494, 9.549], [0.218, 4.478, 7.992], [7.759, 8.705, 1.894], [0.176, 7.325, 8.44], [0.513, 0.817, 10.16], [9.876, 0.025, 5.921], [7.601, 9.265, 5.811], [1.128, 2.289, 8.236], [8.349, 3.796, 8.169], [8.145, 7.872, 8.062], [7.356, 3.615, 10.281], [6.855, 4.763, 4.013], [6.345, 3.1, 6.183], [9.97, 9.844, 8.296], [0.604, 0.033, 3.694]], "Si": [[9.126, 5.91, 7.245], [3.362, 4.967, 0.258], [4.737, 4.628, 6.923], [8.956, 1.522, 1.855], [0.844, 4.852, 3.344]]}}, "run_times": ["tight r²SCAN relaxation in our DFT code, 6 runs (100 atoms): 41 to 103 s each on 16 vCPUs (AMD EPYC).", "r²SCAN relaxations in our DFT code at a strain of each sign, 21 runs (100 atoms): 53 to 383 s each on 16 vCPUs (AMD EPYC, Intel Xeon)."]}